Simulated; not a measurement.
{"formula": "Rb2CuAuBr6", "space_group": "I4/mmm", "property": "orbital make-up of the electronic states", "method": {"name": "r²SCAN+rVV10, with Löwdin's projections of the states", "program": "our DFT code", "known_error": "In our tests on 61 crystals, our DFT code and VASP agreed within 0.05 eV on a centre and 1 point on a share nine times in ten, but another choice of orbitals often changes a share by 10 to 60% of itself, and typically moves a centre by 0.1 eV, or by 0.3 for an early metal's d and 0.7 for a metal's p."}, "notes": ["Our DFT code projects the states on free atoms' orbitals, made orthogonal by Löwdin's method, and our own script averages over energy, so counts and shares are approximate.", "A shell's centre is the mean energy of the middle 80% of its filled states, over all its element's atoms, and its marks are the means around their 10% and 90% points. Its count includes its share of the bonds, so a formally empty shell has one too.", "Energies are from the valence-band top, and states are counted down to −12 eV, or −17 for Rb 4p and Br 4p. A shell may have gaps between its marks, so its centre is a mean and needn't be a level. Weight in a distant band can pull a mark far out, and the centre too.", "The shares of the highest filled and the lowest empty state are means over any states that are degenerate with them. Those within 0.3 eV can differ, since a flatter band nearby can outweigh that state.", "The rest of the states lies in shells that aren't named, such as most elements' outer s, or in no orbital, as between the atoms. Most metals' empty p shells aren't projected on, so their neighbours' counts and shares take in part of that weight.", "These states are calculated without spin–orbit coupling, which would split Au 5d, Br 4p and Rb 4p.", "The remaining notes are on the crystal's structure and ground state.", "r²SCAN+rVV10 puts Cu's and Ag's filled d levels too high, so such a compound's gap is typically 1 to 2 eV too narrow, and can close."], "structure": {"cell": {"a": 7.419, "c": 10.958}, "sites": [["Rb", "4d", 0, 0.5, 0.25], ["Cu", "2a", 0, 0, 0], ["Au", "2b", 0, 0, 0.5], ["Br", "4e", 0, 0, 0.2115], ["Br", "8h", 0.2619, 0.2619, 0]], "relaxed_in": "r²SCAN+rVV10", "starting_structure": "a calculated one from the Open Quantum Materials Database"}, "values": {"filled_shells": {"Rb 4p": {"electrons_per_atom": 6.0, "centre_eV": -10.34, "lower_mark_eV": -10.4, "upper_mark_eV": -10.3}, "Cu 3d": {"electrons_per_atom": 9.6, "centre_eV": -1.86, "lower_mark_eV": -3.4, "upper_mark_eV": -0.9}, "Au 5d": {"electrons_per_atom": 9.3, "centre_eV": -4.14, "lower_mark_eV": -5.8, "upper_mark_eV": -1.8}, "Br 4p": {"electrons_per_atom": 5.5, "centre_eV": -2.52, "lower_mark_eV": -4.9, "upper_mark_eV": -1.1}}, "shares_within_0.3_eV_of_the_valence_band_top_percent": {"Br 4p": 43, "Cu 3d": 38, "Au 5d": 5, "the rest": 14}, "shares_within_0.3_eV_of_the_conduction_band_bottom_percent": {"Br 4p": 63, "Au 5d": 24, "Cu 3d": 8, "the rest": 5}, "shares_of_the_highest_filled_state_percent": {"Br 4p": 45, "Cu 3d": 40, "Au 5d": 4, "the rest": 11}, "shares_of_the_lowest_empty_state_percent": {"Br 4p": 67, "Au 5d": 28, "the rest": 5}}, "ground_state": {"method": "r²SCAN+rVV10", "program": "our DFT code", "energy_above_hull_meV_per_atom": 0, "magnetic_order": "none"}, "notes_on_the_results": {"notes": ["The highest energy at which Rb 4p holds most of the states is −10.28 eV, and the next band begins 3.80 eV above that."]}, "run_times": {"this_property": ["Our DFT code, r²SCAN+rVV10 single point with density of states (10 atoms, 6×6×6 k-mesh, 10×10×10 k-mesh for the density of states): 24 s on 16 vCPUs (Intel Xeon)."]}}